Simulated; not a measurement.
{"formula": "Hf2Zr4Ga3C3", "space_group": "C2/c", "property": "relaxed structure and formation energy", "method": {"name": "r²SCAN", "program": "dft", "known_error": "On alloys and other crystals with few anions or none in our tests, it missed measured formation enthalpies by 0.05 eV per atom and volumes by 1.5% on average. Its competing phases and elements may have used any of our builds. Put on one zero, their energies agreed within 0.13 meV per atom in nine of ten, but about one magnetic run in fifty ended in another state."}, "notes": ["A learned potential took the relaxation's first steps, and DFT finished it. No distortion of lower symmetry was looked for, except any that an order of spins or orbitals brings, so the crystal may be unstable against one.", "The values with spin–orbit coupling rest on a further run, with no atom moved. All the others leave it out.", "The hull is built from a list of measured and predicted phases of these elements, in the same method. Most of those were relaxed by a learned potential and then loosely by DFT, which in a few left the potential's cell as it was.", "In our tests the cohesive energies of 22 transition metals missed by 0.4 eV per atom on average, and a compound carries its elements' errors in proportion.", "The states at the Fermi level are averaged over about 0.1 eV.", "A label such as Zr1 counts that element's sites, in the structure's order.", "Our list of phases has no other structure of this formula, so none was compared."], "structure": {"cell": {"a": 9.938, "b": 5.743, "c": 14.455, "beta": 103.24}, "sites": [["Hf", "8f", 0.0553, 0.084, 0.9137], ["Zr", "8f", 0.1136, 0.4179, 0.0909], ["Zr", "8f", 0.2191, 0.416, 0.4091], ["Ga", "4e", 0, 0.6032, 0.25], ["Ga", "8f", 0.1569, 0.0739, 0.2499], ["C", "4c", 0.25, 0.25, 0], ["C", "8f", 0.0827, 0.248, 0.5]], "relaxed_in": "r²SCAN", "before_relaxation": {"source": "a calculated one from the Open Quantum Materials Database", "space_group": "C2/c", "cell": {"a": 9.951, "b": 5.751, "c": 14.558, "beta": 103.19}, "sites": [["Hf", "8f", 0.0552, 0.0837, 0.9137], ["Zr", "8f", 0.1135, 0.4183, 0.0901], ["Zr", "8f", 0.2193, 0.4163, 0.4099], ["Ga", "4e", 0, 0.5976, 0.25], ["Ga", "8f", 0.1604, 0.0806, 0.2499], ["C", "4c", 0.25, 0.25, 0], ["C", "8f", 0.0823, 0.2468, 0.5]]}}, "values": {"formation_energy_eV_per_atom": -0.838, "energy_above_hull_meV_per_atom": 55, "cohesive_energy_eV_per_atom": 6.41, "band_gap_eV": 0.0, "states_at_fermi_level_per_eV_per_atom": 0.3, "unenhanced_sommerfeld_coefficient_mJ_per_K2_per_mol_of_atoms": 0.7, "density_g_per_cm3": 8.0, "volume_Å3_per_atom": 16.73, "magnetic_order": "none", "formation_energy_with_spin_orbit_eV_per_atom": -0.838, "band_gap_with_spin_orbit_eV": 0.0, "states_at_fermi_level_with_spin_orbit_per_eV_per_atom": 0.3, "dimensions_of_bonding": 3, "is_polar": false, "nearest_neighbours_Å": {"Hf–C": 2.26, "Zr–C": 2.3, "Hf–Ga": 2.92}, "neighbours": {"Hf": "3 C at 2.26 Å, 3 Ga (2 at 2.92 and 1 at 2.93 Å), 1 Hf at 3.10 Å and 8 Zr at 3.14 to 3.33 Å", "Zr1 and Zr2": "3 C at 2.30 to 2.31 Å, 3 Ga at 2.98 to 2.99 Å, 4 Hf at 3.14 to 3.33 Å and 5 Zr at 3.19 to 3.33 Å", "Ga1 and Ga2": "2 Hf at 2.92 to 2.93 Å, 4 Zr at 2.98 to 2.99 Å and 2 Ga at 3.12 Å", "C1": "2 Hf at 2.26 Å and 4 Zr (2 at 2.30 and 2 at 2.31 Å) [CHf₂Zr₄ octahedron]", "C2": "2 Hf at 2.26 Å and 4 Zr (3 at 2.30 and 1 at 2.31 Å) [CHf₂Zr₄ octahedron, angles 87 to 94°]"}, "lowest_mixture_of_other_formulas": [{"formula": "ZrGa", "space_group": "I4_1/amd", "share_of_atoms": 0.444, "formation_energy_eV_per_atom": -0.724, "structure_is_from": "the Materials Project"}, {"formula": "HfC", "space_group": "Fm-3m", "share_of_atoms": 0.333, "formation_energy_eV_per_atom": -1.086, "structure_is_from": "the Materials Project"}, {"formula": "Zr4GaC3", "space_group": "P6_3/mmc", "share_of_atoms": 0.222, "formation_energy_eV_per_atom": -0.941, "structure_is_from": "OQMD"}], "energy_above_that_mixture_meV_per_atom": 55}, "notes_on_the_results": {"notes": ["Through its 3 C, Hf shares edges with 1 Hf and 2 Zr, and corners with 1 Hf (Hf–C–Hf 180°) and 8 Zr. Through its 3 C, each Zr shares edges with 1 Hf and 2 Zr, and corners with 4 Hf and 5 Zr (Zr–C–Zr 92 to 180°). That count leaves out Ga.", "The formation energy is relative to hcp Hf, ω-Zr (lower in r²SCAN than its usual form), α-Ga and graphite.", "No lower state came from starting with parallel spins."]}, "run_times": {"relaxation_and_ground_state": ["The learned potential PET-MAD, first guess at the structure, which DFT may not use (24 atoms): 12 s on 4 vCPUs (AMD EPYC).", "r²SCAN single point, 5 runs (24 atoms): from 14 s (100 k-points, light settings) to 57 s (243 k-points) on 16 vCPUs (Intel Xeon), summing to 2.8 min.", "r²SCAN relaxation (24 atoms, 120 k-points, 5 steps): 48 s on 16 vCPUs (Intel Xeon).", "r²SCAN single point with band energies (24 atoms, 120 k-points, bands at 164 k-points): 56 s on 16 vCPUs (Intel Xeon).", "r²SCAN single point with density of states (24 atoms, 50 k-points, 400-point k-mesh for the density of states): 69 s on 16 vCPUs (Intel Xeon).", "r²SCAN+SOC single point with density of states (24 atoms, 50 k-points, 400-point k-mesh for the density of states): 1.8 min on 16 vCPUs (Intel Xeon).", "Together these used 2.0 vCPU-hours."]}}